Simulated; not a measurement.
{"property": "adsorption energy beyond DFT", "adsorbate": "NH2", "adsorbate_name": "amino radical", "adsorbate_formula": "H2N", "surface": "bare cubic TaN(100), distorted", "series": ["Adsorption of NHx on bare cubic TaN(100), distorted, changing the number of H", "Adsorption of the radicals CH3, NH2, OH and F on bare cubic TaN(100), distorted, changing the element", "Adsorption of NH2 on the bare (100) faces of cubic nitrides and carbides, changing the compound"], "definition": "The energy of the slab with one adsorbate, less those of the relaxed clean slab and the free adsorbate, so that a negative one means binding. It has no zero-point, thermal or spin–orbit term.", "slab": "The slab was cut from the bulk crystal, with 3 atomic layers. The lowest is held at the bulk's places. The best arrangements from annealing with the learned potential PET-MAD-S were at most 0.01 eV lower in DFT. Its cell has 48 Ta and 48 N, and one adsorbate on one side, which is 0.65 per nm².", "structures": "A value beyond DFT is from single points on r²SCAN+rVV10's lattice and structures, and not at its own minimum. The structure with the adsorbate is the lowest found in which it stays whole, from poses that learned potentials proposed. Its N is bonded to 2 Ta of the surface.", "methods": {"RPA": "Exact exchange and the RPA's correlation on PBEsol's orbitals, with PAW, cutoffs of 570 eV for the orbitals and 200 eV for the response, and the DFT code's own corrections for that cutoff and for the mesh. It takes the whole slab, without spin, in a cell 20 Å high, with a shifted 2×2 mesh, and the free adsorbate in a box, spin-polarised, with 1 unpaired electron. The slab has Fermi–Dirac smearing of 0.1 eV.", "the functionals": "Plane-wave PAW DFT, with a dipole correction and Gaussian smearing of 0.2 eV, extrapolated to none. r²SCAN+rVV10 relaxed the slabs at a cutoff of 570 eV with a Γ-centred 3×3 mesh. rev-vdW-DF2, vdW-DF2 and RPBE each relaxed the lowest structure and its references again, with no search of its own (so a looser form may be lower in it) and with the slab scaled to its own lattice, at 510 eV (570 for vdW-DF2). The free adsorbate is in a box, at Γ with 0.01 eV of smearing. The DFT code's cutoffs are the middle of a smooth edge, and its single points have its search for lower electronic states. The slab's runs have no spin, and that with the adsorbate was tested for a magnetic state."}, "known_errors": {"beyond DFT": "This sort of face and adsorbate is unchecked against measurements. In tests of convergence alone, a finer mesh or a higher response cutoff moved the RPA by 0.01 eV (1%) on average.", "the functionals": "Against 5 measured energies of small molecules on RuO₂, IrO₂ and TiN, r²SCAN+rVV10 failed our check. It missed them by 0.47 eV on average (41% of their mean), mostly binding too strongly. The other methods' errors in the energies were 31% in rev-vdW-DF2, 17% in vdW-DF2 and 36% in RPBE. Against the RPA on its own structures, on Cu, Ru, Mo and TiN, r²SCAN+rVV10 bound molecules more strongly by 0.42 eV on average (44%, in 38 cases), and atoms and radicals by 0.45 eV (12%, in 17). rev-vdW-DF2 did so by 21% and 13%. In 70 random cases, two searches that were at least as thorough as this one differed by over 0.05 eV in five (by up to 1.2 eV, or about 50%), and in a sixth only one of them found a minimum with the molecule whole. So a lower structure is missed in a few per cent or more. In 25 cases, 1.3 to 2 times the area moved the energy by 0.02 eV on average (1%), and 0.19 at most. On ten metallic faces two more held layers moved CO's and O's energies by 0.06 eV on average (2%), and by 0.13 at most. "}, "notes": ["Real cubic TaN has vacancies. This perfect, thin slab distorts, which lifts one top N in four and lowers the energy by about 0.17 eV for each top Ta. That pattern is this cell's, not a measured one, and an adsorbate can change it.", "The energies here count from a higher, metastable form."], "adsorption_energy_eV": {"RPA": -3.52, "r²SCAN+rVV10": -3.73, "rev-vdW-DF2": -3.73, "vdW-DF2": -3.38, "RPBE": -3.11}, "agreement": "All the methods agree on the sign.", "structure": {"about": "In Å, from the slab's nearest atom, with z along the outward normal.", "cell_ang": [[12.409, 0.0, 0.0], [0.0, 12.409, 0.0], [0.0, 0.0, 22.0]], "adsorbate": ["N -0.12 1.34 1.81", "H -0.97 1.34 2.36", "H 0.67 1.34 2.44"], "nearest_atoms_of_the_slab": ["Ta 0.00 0.00 0.00", "Ta 0.00 2.69 0.00", "N 1.72 1.34 0.12", "N -1.75 1.34 -0.15", "N 1.42 -1.73 0.18", "N 1.42 4.42 0.18", "Ta -3.31 3.01 -0.18", "Ta -3.31 -0.32 -0.18", "Ta 3.01 -0.30 -0.21", "Ta 3.01 2.99 -0.21"]}, "run_times": ["the RPA on PBEsol's orbitals, in the DFT code, 2 runs (96 to 99 atoms): 354 to 545 s each on one H200.", "the RPA on PBEsol's orbitals, for the free adsorbate, in the DFT code (3 atoms): 16 s on one H100."]}